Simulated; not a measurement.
{"formula": "W2CoPt", "space_group": "I4/mmm", "property": "Bader charges", "method": {"name": "r²SCAN, with Bader's analysis of the density", "program": "our DFT code", "known_error": "In our tests on over 100 crystals, our DFT code's and VASP's mean charges of an element differed by 0.01 e in the median, and by about 0.3 e at most, in perchlorates, where our DFT code's match a calculation with all the electrons."}, "notes": ["A Bader charge is not an oxidation state: in a salt it's usually smaller, and in an alloy it also counts how the atoms share the space.", "Our own script averages the atoms' charges, and gives any maximum of the density on a bond between two like atoms of a non-metal or metalloid to those atoms.", "Electrons between the atoms, as in an electride, count as an atom's unless the density has a maximum there.", "The values leave out spin–orbit coupling.", "The remaining notes are on the crystal's structure and ground state.", "r²SCAN puts the magnetic metals Cr, Fe and Co too low in energy beside many of their compounds, so one that has been made can seem unstable, most of all where that element is among its competing phases.", "r²SCAN can give a metal moments that are too large, or that the real one lacks, and can choose the wrong order."], "structure": {"cell": {"a": 3.786, "c": 7.968}, "sites": [["W", "4d", 0, 0.5, 0.25], ["Co", "2a", 0, 0, 0], ["Pt", "2b", 0, 0, 0.5]], "relaxed_in": "r²SCAN", "starting_structure": "a calculated one from the Alexandria database"}, "values": {"mean_charges_e": {"W": 0.63, "Co": -0.02, "Pt": -1.23}, "mean_basin_volumes_Å3": {"W": 14.1, "Co": 11.1, "Pt": 17.9}}, "ground_state": {"method": "r²SCAN", "program": "our DFT code", "energy_above_hull_meV_per_atom": 104, "magnetic_order": "antiferromagnetic"}, "run_times": {"this_property": ["Our DFT code, r²SCAN single point with Bader charges (8 atoms, 810 k-points, spin-polarised): 52 s on 4 vCPUs (AMD EPYC)."]}}